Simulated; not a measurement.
{"formula": "Ge(SO3)2", "space_group": "P2_1/c", "property": "point defect", "of": {"defect": "Fe on Ge's site"}, "method": {"name": "r²SCAN supercell at one k-point, searched from several starting structures in PBEsol, corrected for its size, and set against HSE06's band edges", "program": "VASP 6.6.1, with our DFT code for the band edges and the permittivity, and pydefect 0.10.1 for the correction", "known_error": "Twenty-nine levels of Ti to Cu, nearly all in tetrahedral semiconductors, were 0.2 eV from measured ones on average, but both in gaps of over 3.5 eV were 0.8 too high; formation energies were 0.5 eV off for Schottky and Frenkel pairs, nearly all in halides, and a like calculation of neutral oxygen vacancies was 0.8 eV off."}, "notes": ["Charges from +4 to −4 were calculated, in a supercell of 72 atoms whose images lie 9.8 Å apart. There, at one mean-value k-point, away from Γ, VASP relaxed 46 defect structures with PBEsol, and then, with r²SCAN, the best at each charge that the defect held. A relaxation stops, often at its first step in the second functional, once it is predicted to gain under 4 meV more in the first or 8 meV in the second, and that gain is counted. One that runs out of steps may have up to 50 meV left. The size correction (after Kumagai and Oba) uses a static permittivity of 6.0 to 8.7 by axis.", "Only the nearest neighbours are listed, so longer bonds may be left out.", "The remaining notes are on the crystal's structure and ground state.", "The gap in r²SCAN is typically 20 to 30% too narrow, by our tests."], "caution": "Some of these results are doubtful; see the notes after them.", "values": {"stable_charges": null, "transition_levels": null, "formation_energy_with_fermi_level_at_valence_band_top_eV": null, "formation_energy_with_fermi_level_in_mid_gap_eV": null}, "structure": {"cell": {"a": 4.907, "b": 6.643, "c": 8.67, "beta": 123.88}, "sites": [["Ge", "2a", 0, 0, 0], ["S", "4e", 0.32, 0.1866, 0.8086], ["O", "4e", 0.206, 0.0934, 0.2457], ["O", "4e", 0.2771, 0.1717, 0.9733], ["O", "4e", 0.3035, 0.7152, 0.5857]], "relaxed_in": "r²SCAN", "starting_structure": "a guess, made by putting other elements into another crystal's structure, and relaxing or resizing it with learned potentials"}, "ground_state": {"method": "r²SCAN", "program": "our DFT code", "energy_above_hull_meV_per_atom": 32, "magnetic_order": "none"}, "notes_on_the_results": {"notes": ["The band edges are HSE06's, by our DFT code, 5.1 eV apart. Aligned by the mean electrostatic potential, HSE06's valence-band top lies 0.72 eV below r²SCAN's, and its conduction-band bottom 0.35 eV above r²SCAN's, whose gap is 4.00 eV with the supercell's settings. Unless it is said below, a deep level stays put while those edges move, so its depth changes by that edge's shift.", "The defect's levels aren't settled, since at a charge of −3 a run didn't finish or didn't settle.", "The study goes on without counting those runs of the defect, so none of the numbers below is settled. That leaves no calculated state at a charge of −3, though one there may be stable. It may lie far lower, so any formation energy below may be far too high, and any charge beyond those that were calculated is a guess. As the Fermi level rises through the gap, the defect's charge goes from +4 to +1, then 0, then −1, then −2, then −4. (+4/+1) isn't settled: at a charge of +3, a further electron may well be held like the one before it, but this method can't show by how much. Whatever that state's energy, the charges +4 and +2 cross 1.14 eV above the valence-band top and 3.93 eV below the conduction-band bottom. The charge of +1 may not be stable at all, since the state at a charge of +3 may lie lower. (+1/0) lies 0.98 eV above the valence-band top and 4.09 eV below the conduction-band bottom. (0/−1) lies 1.46 eV above the valence-band top and 3.60 eV below the conduction-band bottom. (−1/−2) lies 4.46 eV above the valence-band top and 0.61 eV below the conduction-band bottom. (−2/−4) isn't settled: at a charge of −3, a state that holds its hole may be missing. Whatever that state's energy, the charges −2 and −4 cross 4.54 eV above the valence-band top and 0.53 eV below the conduction-band bottom. The charge of −2 may not be stable at all, since the state at a charge of −3 may lie lower.", "At a charge of −2, with four unpaired electrons and 94% of the atoms' spin on one Fe, it has 6 O at 2.05 to 2.10 Å, where Ge had 6 O at 1.89 Å. At a charge of −1, with five unpaired electrons and 86% of the atoms' spin on one Fe, it has 6 O at 1.99 Å, where Ge had 6 O at 1.89 Å. At a charge of 0, with two unpaired electrons and 91% of the atoms' spin on one Fe, it has 6 O at 1.89 Å, where Ge had 6 O at 1.89 Å. At a charge of −4, with four unpaired electrons and 94% of the atoms' spin on one Fe, it has 6 O at 2.06 to 2.11 Å, where Ge had 6 O at 1.89 Å. At a charge of +1, with three unpaired electrons and 79% of the atoms' spin on one Fe, it has 6 O at 1.85 to 1.88 Å, where Ge had 6 O at 1.89 Å.", "Formation energy, not settled: 1.31 eV with the Fermi level in mid-gap (−0.09 eV at the valence-band top and −2.89 eV at the conduction-band bottom), under the conditions of growth that favour the defect most, with chemical potentials, counted from the elements at 0 K, of −3.01 eV for Fe and −2.19 eV for Ge, in equilibrium with elemental S, solid GeO₂ from the Materials Project, solid Ge(SO₄)₂ from our own calculations and solid Fe₂(SO₄)₃ from the Materials Project. Where the energy is below zero, the defect would form until it had moved the Fermi level. These energies put the crystal 32 meV per atom above its competing phases of other formulas, so it is taken as level with them, which narrows the chemical potentials' range or fixes them.", "At a charge of +1 the defect can capture an electron from the conduction-band bottom, which frees 4.09 eV. Its luminescence isn't settled, since its levels aren't, so these numbers are only for information. The atoms then move, by 0.7 amu^½ Å in mass-weighted distance, and give 0.50 eV to phonons, so the emission peaks at 3.60 eV. Of that relaxation, 0.34 eV is the correction for the cell's size, mostly for the ions' polarisation beyond it. The motion and its forces are only those within the cell. By the forces that set off that motion, the phonons' mean energy is 101 meV, and so the Huang–Rhys factor is 4.9. That makes the band 0.53 eV wide at half its height in the cold, and 0.54 eV at 300 K. The two states' parabolas cross 6.5 eV up, which is the classical barrier to capture without light. Any error in HSE06's gap passes into these energies.", "Where Fe has a partly filled d or f shell, its levels are less sure, since r²SCAN misplaces such a shell. The spin isn't settled, since with four unpaired electrons the charge of 0 lies only about 0.03 eV higher than with two. At a charge of +2 a state with two unpaired electrons lay lowest in PBEsol, but had some of its charge in a band. So the one that was kept, with no unpaired electrons, may be an excited state, and that charge more stable than it seems.", "These further numbers aren't settled. A state at a charge of −3 isn't counted, since the run of another spin didn't settle. If it is counted, then by r²SCAN's own states, at +4, +2, +1, 0, −1, −2, −3 and −4, (+4/+1) lies 0.50 eV above the valence-band top, the metastable (−3/−4) lies 1.38 eV below the conduction-band bottom and the uncounted state at a charge of −3 misses being stable by 0.86 eV."]}, "run_times": {"this_property": ["Our DFT code, r²SCAN single point (18 atoms, 48 k-points): 13 s on 4 vCPUs (Intel Xeon).", "Our DFT code, HSE06 single point with band energies (18 atoms, 24 k-points, bands at 1 k-point): 39 s on 16 vCPUs (AMD EPYC).", "Our DFT code, r²SCAN single point with band energies (18 atoms, 72 k-points, bands at 4 k-points): 13 s on 4 vCPUs (AMD EPYC).", "Our DFT code, r²SCAN DFPT Γ-point phonons, permittivity and Born charges with their ground state (18 atoms, 48 k-points, further k-points of its own for the field's response): 35 s on 16 vCPUs (AMD EPYC).", "pydefect, finite-size charge corrections, 52 runs: 2 to 4 s each on 4 vCPUs, summing to 2.4 min.", "Its runs, timed or not, include those on the perfect crystal, and any on an element, but not those behind its hull of competing phases."]}}